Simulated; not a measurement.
{"formula": "BaMnGe2Cl8", "space_group": "P-1", "property": "orbital make-up of the electronic states", "method": {"name": "r²SCAN+U+rVV10 (U = 1.7 eV on Mn), with Löwdin's projections of the states", "program": "our DFT code", "known_error": "In our tests on eleven compounds of Cr to Ni, VASP's U, which acts on other orbitals than our DFT code's, gave the d states 1 to 9 points more of the valence edge, in one made the lowest empty state another band's, and moved the d states' centre up by up to 0.4 eV and the anion's p down by up to 0.6 in the five where those were compared, while another choice of orbitals often changes a share by 10 to 60% of itself."}, "notes": ["Our DFT code projects the states on free atoms' orbitals, made orthogonal by Löwdin's method, and our own script averages over energy, so counts and shares are approximate.", "A shell's centre is the mean energy of the middle 80% of its filled states, over all its element's atoms, and its marks are the means around their 10% and 90% points. Its count includes its share of the bonds, so a formally empty shell has one too.", "Energies are from the valence-band top, and states are counted down to −12 eV, or −17 for Ba 5p, Ge 4s, Ge 4p and Cl 3p. A shell may have gaps between its marks, so its centre is a mean and needn't be a level. Weight in a distant band can pull a mark far out, and the centre too.", "The U lowers the filled states of the shell that it acts on and raises the empty ones, so these figures depend on its size.", "The shares of the highest filled and the lowest empty state are means over any states that are degenerate with them. Those within 0.3 eV can differ, since a flatter band nearby can outweigh that state.", "The rest of the states lies in shells that aren't named, such as most elements' outer s, or in no orbital, as between the atoms. Most metals' empty p shells aren't projected on, so their neighbours' counts and shares take in part of that weight.", "The empty d shell of Ba is projected on for the shares, and not for the counts.", "The d shell of Ba is wide enough to take in part of the neighbours' states, so its weight in the filled states can be too high.", "These states are calculated without spin–orbit coupling, which would split Ba 5p.", "The remaining notes are on the crystal's structure and ground state.", "In our tests on five chlorides and bromides, the gap in r²SCAN with a U was up to 1.5 eV too narrow.", "r²SCAN+U+rVV10 can choose the wrong magnetic order, or give one to a crystal that really has none."], "caution": "The crystal's structure or ground state is in some doubt; see the notes after the results.", "structure": {"cell": {"a": 5.705, "b": 7.313, "c": 8.251, "alpha": 81.71, "beta": 84.59, "gamma": 72.38}, "sites": [["Ba", "1a", 0, 0, 0], ["Mn", "1b", 0, 0, 0.5], ["Ge", "2i", 0.4012, 0.3475, 0.6736], ["Cl", "2i", 0.0023, 0.2903, 0.6682], ["Cl", "2i", 0.2078, 0.7518, 0.7165], ["Cl", "2i", 0.3743, 0.9975, 0.3184], ["Cl", "2i", 0.3875, 0.2935, 0.9567]], "relaxed_in": "r²SCAN+U+rVV10 (U = 1.7 eV on Mn)", "starting_structure": "a calculated one from the Alexandria database"}, "values": {"filled_shells": {"Ba 5p": {"electrons_per_atom": 6.0, "centre_eV": -12.11, "lower_mark_eV": -12.3, "upper_mark_eV": -12.0}, "Mn 3d": {"electrons_per_atom": 5.2, "centre_eV": -3.03, "lower_mark_eV": -4.3, "upper_mark_eV": -0.9}, "Ge 4s": {"electrons_per_atom": 1.9, "centre_eV": -5.65, "lower_mark_eV": -10.6, "upper_mark_eV": -0.5}, "Ge 4p": {"electrons_per_atom": 1.6, "centre_eV": null, "lower_mark_eV": null, "upper_mark_eV": -1.0}, "Cl 3p": {"electrons_per_atom": 5.5, "centre_eV": -2.59, "lower_mark_eV": -4.5, "upper_mark_eV": -1.1}}, "shares_within_0.3_eV_of_the_valence_band_top_percent": {"Cl 3p": 63, "Mn 3d": 24, "Ge 4s": 8, "Ge 4p": 3, "the rest": 2}, "shares_within_0.3_eV_of_the_conduction_band_bottom_percent": {"Ge 4p": 67, "Cl 3p": 13, "Mn 3d": 4, "Ba 5d": 4, "Ge 4s": 1, "the rest": 12}, "shares_of_the_highest_filled_state_percent": {"Cl 3p": 64, "Mn 3d": 23, "Ge 4s": 8, "Ge 4p": 3, "the rest": 1}, "shares_of_the_lowest_empty_state_percent": {"Ge 4p": 69, "Cl 3p": 9, "Mn 3d": 6, "Ba 5d": 5, "the rest": 12}, "other_spins_edge_below_the_valence_band_top_eV": 0.19, "other_spins_edge_above_the_conduction_band_bottom_eV": 0.08, "top_and_bottom_have_opposite_spins": true}, "ground_state": {"method": "r²SCAN+U+rVV10", "program": "our DFT code", "energy_above_hull_meV_per_atom": 58, "magnetic_order": "ferromagnetic", "kind_of_order_is_decided_in_this_method": false}, "notes_on_the_results": {"notes": ["Part of Ge 4p lies far down, among the s bands, which pull its lower mark down to −15.1 eV, and can pull its centre too, which comes out at −4.89 eV, so neither is given as a value.", "The highest energy at which Ba 5p holds most of the states is −11.96 eV, and the next band begins 4.10 eV above that.", "The remaining notes are on the crystal's structure and ground state.", "The magnetic order is undecided, since the lowest states are too close to rank with confidence.", "The gap depends on the order: in r²SCAN+U+rVV10 and on the same k-points, another state, with opposed spins and no net moment, has a gap that is 0.05 eV wider."]}, "run_times": {"this_property": ["Our DFT code, r²SCAN+U+rVV10 single point with density of states, 2 runs (12 atoms, 60 k-points, 560-point k-mesh for the density of states, spin-polarised): 56 s to 1.8 min each on 16 vCPUs.", "Of these, the runs added for the analysis of the shells (methods run: r²SCAN+U+rVV10) used 15 vCPU-minutes.", "Of these, the runs added for the analysis of the band edges (methods run: r²SCAN+U+rVV10) used 28 vCPU-minutes.", "A calculation may also rest on runs that weren't added for it."]}}